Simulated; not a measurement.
{"fragment": "H2O", "formula": "H2O", "covered_by": "(Cp)*, 4 in the cell, or 2.3 a nm²", "abbreviations": {"Cp": "cyclopentadienyl, C5H5"}, "face": "Mo(110)", "about": "Part of a network of reactions for the thermal atomic layer deposition of Mo on itself. The slab was cut from the crystal at rev-vdW-DF2's lattice (a = 3.149 Å), and is 6.7 Å thick, with its lowest 50% of atoms held. In rev-vdW-DF2's tests of this slab with Cl, CO and an adatom, a finer k-mesh than the energies' moved an energy of adsorption by up to 0.03 eV (1.5%), a wider cell (where the site was the same) by 0.02 eV (0.8%), and more held layers by 0.02 eV (0.9%), where the percentages are of those energies' mean size. ", "method": "Plane-wave PAW DFT in our DFT code. rev-vdW-DF2 made the structures and vibrations, from starts that learned potentials proposed, and r²SCAN+rVV10, optB88-vdW and RPBE are single points on those structures. optB88-vdW is close kin to rev-vdW-DF2, so their agreement shows little. RPBE has no dispersion, so it binds large fragments too weakly, to the slab and to each other. A star marks what is adsorbed. Energies are electronic, with no zero-point energy unless they say so. PET-MAD ran with D3 dispersion. The slab is Mo100, with its lowest 50 atoms held, in a cell of 1.75 nm² by 22.5 Å, with a dipole correction. Its k-mesh is 2×2 shifted for structures and 3×3 for energies, which are extrapolated from a Gaussian smearing of 0.2 eV. Each energy had a search for lower electronic states. rev-vdW-DF2's also tested for a magnet, and the other methods have spin only where it found one. In a bond or a structure the slab's atoms are marked (s) and the layer's (l), and z is from the slab's highest atom under the layer alone. Atoms count as bonded within 1.22 times the sum of their covalent radii plus 0.1 Å, and hollows of different stacking aren't told apart. Wavenumbers are with the slab held still, so by the reduced mass the stretch of a bond to one of its atoms is too low, by up to about half where that atom is much the lighter. The layer is held still too, so the stretch of a heavy atom's bond to one of its light atoms can be several times too low. The layer's copies are spectators, and whatever the equation names is added to them. Every structure has that same count, which stay whole on the slab but are arranged anew, and its energy is taken against the layer alone, as its own search arranged it, which needn't be the lowest way. What is added can squeeze the spectators into the rest of a small cell, which can cost more than on a wide face at this coverage. Only a metal atom that is added, bare or in a complex, may bond to spectators, and not if one of its ligands is their like. Any other bond to one counts as another species, and so as another step. Whether such a layer would form, or last at a process's temperature, isn't tested here.", "the_layer_alone_in_rev-vdW-DF2": {"copies_by_their_bonds": {"C to 1 Mo; C to 2 Mo (×4)": 4}}, "known_errors": ["Against 9 binding energies of H, O and small molecules on Ru, Rh and Ir, derived from measurements, the mean absolute error was 0.33 eV (29% of the mean size) in rev-vdW-DF2, 0.49 (43%) in r²SCAN+rVV10, 0.33 (29%) in optB88-vdW and 0.29 (25%) in RPBE. In rev-vdW-DF2, all of them were too strong. RPBE's error is mostly that of NH₃ and two alkanes, which it binds too weakly or not at all. In rev-vdW-DF2, 7 differences between them of over 0.2 eV (0.61 on average) were 25% off, and 100% had the right sign. So rev-vdW-DF2 missed our pass mark (0.2 eV and 25%, with differences under 50% off and 85% right in sign). Trends between faces are barely tested. No measured case had a halogen, a precursor or a large ligand, or was on Mo or a compound.", "That check is of clean faces. Among spectators only two values were checked, water's binding among O on Ru and CO's barrier to burning among O on Rh (with 0.44 of a layer, against the measured 0.5), and the mean absolute error was 0.18 eV (20% of the mean size) in rev-vdW-DF2, 0.33 (37%) in r²SCAN+rVV10, 0.18 (21%) in optB88-vdW and 0.27 (30%) in RPBE. These are too few for a pass.", "A lower arrangement may exist. A fragment that is no step's reactant has seldom had such a start.", "Of 161 random states and tops on covered faces, a search twice as long from another seed found one lower by over 0.1 eV for 29 (18%), by 1.12 eV at most, and only a higher one for 25. It found one for 1 of the 2 that had none.", "In 14 random cases with no spin in the narrower cells, VASP's r²SCAN+rVV10 gave the saddles' heights over their two ends within 0.008 eV of this program's on average (1.0% of their mean size), and 0.04 eV at worst."], "search": "The learned potential PET-MAD relaxed 73 starts, and then 32 changes to the lowest. Another learned potential relaxed the lowest again. DFT relaxed 4 of the proposed structures.", "reaction": "H2O(g) → H2O*", "its_energy_eV": {"covered": {"rev-vdW-DF2": -0.59, "r²SCAN+rVV10": -0.66, "optB88-vdW": -0.62, "RPBE": -0.01, "range": "0.65 eV, 138% of their mean size (0.07 eV without RPBE)", "signs": "too near zero to tell"}, "clean": {"rev-vdW-DF2": -0.68, "r²SCAN+rVV10": -0.79, "optB88-vdW": -0.69, "RPBE": -0.29}}, "rise_from_the_clean_face_eV": {"rev-vdW-DF2": 0.09, "r²SCAN+rVV10": 0.13, "optB88-vdW": 0.06, "RPBE": 0.28, "range": "0.22 eV, 157% of their mean size (0.07 eV without RPBE)", "signs": "agree"}, "in_rev-vdW-DF2": {"bonded": "O to 1 Mo", "bonded_on_the_clean_face": "O to 1 Mo", "bonds_to_the_slab_Å": {"O1–Mo(s)": [2.38]}, "own_bonds_Å": {"O1–H2": 0.99, "O1–H3": 0.99}, "bader_charge_e": -0.09, "bader_charges_e": {"O1": -1.15, "H2": 0.53, "H3": 0.53}, "work_function_eV": {"the_layer_alone": 3.47, "with_it": 3.55}, "wavenumbers_cm-1": "83 114 215 219 464 515 1515 3362 3427", "to_the_nearest_spectators_Å": ["O1–H(l) 2.67", "H2–H(l) 3.00", "H2–H(l) 3.42"], "structure_Å": "O1 0.00 0.00 2.31; H2 0.59 0.79 2.32; H3 -0.91 0.38 2.31; Mo(s) 0.14 -0.22 -0.05; H(l) -0.94 -2.47 2.66; H(l) 3.59 0.66 2.43; H(l) 0.41 4.19 2.69"}, "notes": ["Some of the clean face's values are from a cell of another width."], "run_times": ["a search for a fragment's layers with the learned potential PET-MAD (190 atoms): 2,971 s on 16 vCPUs (AMD EPYC).", "anneals by molecular dynamics, and relaxations with a learned potential, and not DFT (140 atoms): 164 s on one shared H100.", "relaxations with a learned potential, and not DFT, 2 runs (140 to 143 atoms): 1 to 2 s each on one shared H100.", "rev-vdW-DF2 relaxation of a slab in our DFT code, 8 runs (140 to 143 atoms): 162 to 1,059 s each on 16 vCPUs (AMD EPYC, Intel Xeon).", "rev-vdW-DF2 single point on a slab in our DFT code, with a search for lower electronic states, 4 runs (140 to 143 atoms): 57 to 3,057 s each on 16 vCPUs (AMD EPYC, Intel Xeon).", "a search for a fragment's poses with the learned potential PET-MAD (103 atoms): 180 s on 16 vCPUs (Intel Xeon).", "a search for a fragment's poses among spectators with the learned potential PET-MAD (143 atoms): 734 s on 16 vCPUs (Intel Xeon).", "r²SCAN+rVV10 single point on a slab in our DFT code, with a search for lower electronic states, 2 runs (140 to 143 atoms): 348 to 674 s each on 16 vCPUs (AMD EPYC, Intel Xeon).", "optB88-vdW single point on a slab in our DFT code, with a search for lower electronic states, 2 runs (140 to 143 atoms): 139 to 227 s each on 16 vCPUs (AMD EPYC, Intel Xeon).", "RPBE single point on a slab in our DFT code, with a search for lower electronic states, 2 runs (140 to 143 atoms): 93 to 105 s each on 16 vCPUs (AMD EPYC).", "rev-vdW-DF2 force constants of an adsorbate by finite differences in our DFT code (143 atoms): 2,549 s on 16 vCPUs (Intel Xeon)."]}